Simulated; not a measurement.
{"formula": "Mg3HgTe4", "space_group": "P-43m", "property": "point defect", "of": {"defect": "Mg on Hg's site"}, "method": {"name": "HSE06 supercell at one k-point, with the atoms held where r²SCAN+rVV10 left them after a search in PBEsol, and corrected for its size", "program": "VASP 6.6.1, with our DFT code for the band gap and the permittivities, and pydefect 0.10.1 for the correction", "known_error": "This sort of defect wasn't checked systematically, but donors' levels deeper than 0.1 eV were 0.3 eV from measured ones on average, and anion vacancies' 0.5 eV."}, "notes": ["Charges from +2 to −2 were calculated, in a supercell of 48 atoms whose images lie 11.2 Å apart. There, at one mean-value k-point, away from Γ, VASP relaxed 16 defect structures with PBEsol, and then, with r²SCAN+rVV10, the best at each charge that the defect held. A relaxation stops, often at its first step in the second functional, once it is predicted to gain under 4 meV more in the first or 8 meV in the second, and that gain is counted. One that runs out of steps may have up to 50 meV left. The size correction (after Kumagai and Oba) uses a static permittivity of 10.0.", "An electron that might trap itself beside it wasn't sought. Only the nearest neighbours are listed, so longer bonds may be left out.", "The remaining notes are on the crystal's structure and ground state.", "The gap in r²SCAN+rVV10 is typically 20 to 30% too narrow, by our tests.", "With spin–orbit coupling a gap in r²SCAN+rVV10 is usually too narrow, so it needn't be nearer the real one than the gap without."], "structure": {"cell": {"a": 6.459}, "sites": [["Mg", "3c", 0, 0.5, 0.5], ["Hg", "1a", 0, 0, 0], ["Te", "4e", 0.2538, 0.2538, 0.2538]], "relaxed_in": "r²SCAN+rVV10", "starting_structure": "a calculated one, made by putting other elements into a structure from the Materials Project or the Crystallography Open Database and relaxing it with the learned potential PET-OMat"}, "values": {"host_band_gap_eV": 1.99, "stable_charges": [0], "transition_levels": []}, "ground_state": {"method": "r²SCAN+rVV10", "program": "our DFT code", "energy_above_hull_meV_per_atom": 10, "magnetic_order": "none"}, "notes_on_the_results": {"notes": ["VASP then ran HSE06 on one of the defect's structures and on the perfect cell, with the atoms held. Those are the states that were stable in r²SCAN or might become so, and the hybrid hasn't tested any other charge. The valence-band top is the perfect cell's highest level, moved by r²SCAN's step from its k-point to the true top, and the gap of 2.0 eV is HSE06's by our DFT code. These values leave out spin–orbit coupling, which narrows the ground state's gap by 0.24 eV.", "The defect is neutral at every Fermi level, with no level found in the gap. No positive state was found to be stable in the gap. No negative state was found to be stable in the gap.", "Counting from the valence-band top, the study from r²SCAN+rVV10's energies, in the same gap, has no level in the gap.", "At a charge of 0, it has 4 Te at 2.80 Å, where Hg had 4 Te at 2.84 Å."]}, "run_times": {"this_property": ["Our DFT code, r²SCAN single point, 2 runs (8 atoms): 6 s (128 k-points) and 9 s (32 k-points) on 4 vCPUs (AMD EPYC).", "Our DFT code, r²SCAN single point with band energies, 3 runs (8 atoms): from 5 s (32 k-points, bands at 4 k-points) to 6 s (5×5×5 k-mesh, bands at 4 k-points) on 4 vCPUs, summing to 17 s.", "Our DFT code, HSE06 single point (8 atoms, 32 k-points): 12 s on 16 vCPUs (AMD EPYC).", "Our DFT code, r²SCAN DFPT Γ-point phonons, permittivity and Born charges with their ground state (8 atoms, 54 k-points, further k-points of its own for the field's response): 3.1 min on 4 vCPUs (Intel Xeon Platinum 8488C).", "pydefect, finite-size charge corrections, 15 runs: 2 to 3 s each on 4 vCPUs (AMD EPYC), summing to 38 s.", "Its runs, timed or not, include those on the perfect crystal, and the semilocal search for the defect's structures."]}}